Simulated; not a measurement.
{"formula": "Sr5AgGa2", "space_group": "I4/mcm", "property": "Bader charges", "method": {"name": "r²SCAN, with Bader's analysis of the density", "program": "our DFT code", "known_error": "In our tests on over 100 crystals, our DFT code's and VASP's mean charges of an element differed by 0.01 e in the median, and by about 0.3 e at most, in perchlorates, where our DFT code's match a calculation with all the electrons."}, "notes": ["A Bader charge is not an oxidation state: in a salt it's usually smaller, and in an alloy it also counts how the atoms share the space.", "Our own script averages the atoms' charges, and gives any maximum of the density on a bond between two like atoms of a non-metal or metalloid to those atoms.", "Electrons between the atoms, as in an electride, count as an atom's unless the density has a maximum there."], "structure": {"cell": {"a": 8.306, "c": 16.568}, "sites": [["Sr", "4c", 0, 0, 0], ["Sr", "16l", 0.1738, 0.6738, 0.1422], ["Ag", "4a", 0, 0, 0.25], ["Ga", "8h", 0.3925, 0.8925, 0]], "relaxed_in": "r²SCAN", "starting_structure": "a calculated one from the Alexandria database"}, "values": {"mean_charges_e": {"Sr": 1.16, "Ag": -2.11, "Ga": -1.78}, "mean_basin_volumes_Å3": {"Sr": 26.4, "Ag": 60.7, "Ga": 44.7}, "electrons_outside_the_atoms_per_formula_unit": 0.13}, "ground_state": {"method": "r²SCAN", "program": "our DFT code", "energy_above_hull_meV_per_atom": 22, "magnetic_order": "none"}, "notes_on_the_results": {"notes": ["The density has maxima away from the nuclei, whose 0.13 electrons per formula unit belong to no atom."]}, "run_times": {"this_property": ["Our DFT code, r²SCAN single point with Bader charges (16 atoms, 147 k-points): 69 s on 4 vCPUs (Intel Xeon)."]}}